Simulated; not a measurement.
{"formula": "Zr5ZnSb3", "space_group": "P6_3/mcm", "property": "surface energy and work function", "of": {"face": "(0 0 0 1)", "termination": "half a plane of Zr2Zn, with Zr3Sb3 at 1.46 Å beneath it as cut"}, "method": {"name": "r²SCAN on a slab", "program": "dft", "known_error": "In our r²SCAN tests, work functions were 0.2 eV too low on average and up to 0.7 (37 faces of 16 crystals), and five elements' mean surface energies within 21% of measurement; compounds' are untested."}, "notes": ["The surface stress is rough: in our test on one face of a metal, it went from 0.8 to 1.9 N/m with the mesh and the thickness.", "The cut leaves half of one plane on each side, and a face that ends in a whole plane can have very different values.", "The cut breaks 21.7 Zr–Zr (2.92 to 3.73 Å), 18.6 Zr–Sb (3.06 to 3.09 Å), 4.6 Zr–Zn (2.73 Å) and 1.5 Zn–Zn (2.92 Å) bonds per nm², for the two new faces together.", "The slab is bare and stoichiometric. A learned potential (PET-OMat) chose its cut and starting positions, from which r²SCAN relaxed it. A reconstruction may have been missed, and no other thickness was tried.", "The values leave out spin–orbit coupling."], "structure": {"cell": {"a": 8.635, "c": 5.847}, "sites": [["Zr", "4d", "1/3", "2/3", 0], ["Zr", "6g", 0.2677, 0, 0.25], ["Zn", "2b", 0, 0, 0], ["Sb", "6g", 0.6148, 0, 0.25]], "relaxed_in": "r²SCAN", "starting_structure": "a calculated one from the Materials Project", "slab": {"atoms": 72, "thickness_A": 11.7, "surface_cell": {"a": 8.64, "b": 14.96, "gamma": 90.0}}}, "values": {"surface_energy_J_per_m2": 1.5, "work_function_eV": 3.27, "tensile_surface_stress_averaged_over_directions_N_per_m": 1.8, "outer_atoms_move_out_from_slab_middle_A": {"Zr": -0.2, "Zn": -0.01}}, "ground_state": {"method": "r²SCAN", "program": "dft", "energy_above_hull_meV_per_atom": 0, "magnetic_order": "none"}, "notes_on_the_results": {"notes": ["Another cut of this face gives 1.53 J/m², as the mean of its two sides.", "Another cut of this face gives 1.51 J/m², as the mean of its two sides."]}, "run_times": {"this_property": ["The learned potential PET-OMat, first guess at the structure, which DFT may not use (18 atoms): 15 s on 4 vCPUs (AMD EPYC).", "The learned potential PET-OMat, screening and relaxations of candidate slabs, 3 runs (at most 112 atoms): from 46 s (1 face) to 2.3 min (11 faces) on 16 vCPUs, summing to 4.1 min.", "r²SCAN relaxation in a fixed cell (36 atoms, 35 k-points, cell with vacuum, 4 steps): 54 s on 4 vCPUs (AMD EPYC).", "r²SCAN relaxation in a fixed cell, 5 runs (cell with vacuum): from 61 s (36 atoms, 25 k-points, 5 steps) to 11 min (108 atoms, 12 k-points, 7 steps) on 16 vCPUs (Intel Xeon), summing to 21 min.", "r²SCAN single point, 9 runs: from 19 s (18 atoms, 588 k-points) to 5.0 min (54 atoms, 42 k-points, cell with vacuum) on 16 vCPUs, summing to 19 min.", "r²SCAN single point, 2 runs: 1.9 min (18 atoms, 630 k-points) and 5.5 min (36 atoms, 336 k-points) on 4 vCPUs.", "Together these used 12 vCPU-hours.", "These runs were for 6 cuts of its faces together."]}}